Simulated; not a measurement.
{"title": "On fluorinated α-Al₂O₃(0001), with 10.2 F per nm², AlCl(CH₃)₂ hands one Cl to one Al atom that has 1 already, and leaves with one of the surface's halogen atoms", "sort": "barrier of a ligand exchange", "process": "A model of a step in thermal atomic layer etching. Materials and reagents are varied systematically, so this pair needn't be a known or workable etch.", "equation": "F* + AlCl(CH₃)₂ → Cl* + AlF(CH₃)₂", "notation": "A star marks what is bound to the surface. Each gas is the one written molecule, though some would condense or form dimers, as those of Al and Ga do strongly.", "surface": "fluorinated α-Al₂O₃(0001), with 10.2 F per nm². The reacting atom is one of the top Al atoms, chosen for its bonds to F. Before any exchange it has 2 O and 2 F as neighbours, of which 1 F is terminal. Only paths that hand the ligand to that atom were searched. It already carries 1 Cl in place of as many of the surface's F, in the lowest form that a search with the potential and DFT's relaxations found.", "series": [{"series": "On fluorides and fluorinated surfaces, AlCl(CH₃)₂ hands one Cl to a metal atom that has 1 already, and leaves with one of the surface's halogen atoms", "what_changes": "the surface", "here": "fluorinated α-Al₂O₃(0001), with 10.2 F per nm²"}, {"series": "On fluorinated α-Al₂O₃(0001), with 10.2 F per nm², a reagent hands one Cl to one Al atom that has 1 already, and leaves with one of the surface's halogen atoms", "what_changes": "the reagent", "here": "AlCl(CH₃)₂"}, {"series": "On fluorinated α-Al₂O₃(0001), with 10.2 F per nm², AlCl(CH₃)₂ hands one Cl after another to one Al atom", "what_changes": "the number that the atom has already", "here": 1}], "method": {"slab": "The slab was cut from the bulk crystal, with 4 Al–O₃–Al layers, of which the lowest is held. Some of the top layer's O were each exchanged for two F, at places that were sought with the learned potential PET-MAD and ranked in r²SCAN+rVV10. Its back has the same ending, which is held too. For this record DFT relaxed all but the 42 held atoms of the slab's 154 (Al₅₆O₇₀ClF₂₇), in a periodic cell of 12.58 by 12.58 Å at 120° (1.37 nm²) that is 27.5 Å high.", "dft": "Plane-wave PAW DFT, with a cutoff of 570 eV (around which the plane waves fade out), the Γ point alone, Gaussian smearing of 0.02 eV and a dipole correction. Each gas is one molecule in a box, at the same cutoff. Structures were converged on r²SCAN+rVV10's own forces, to 0.03 eV/Å unless a doubt says otherwise, by our optimiser, in which a learned potential only chooses the next point. Each energy is then a single point with a search for lower electronic states, magnetic ones included. The values in HSE06-D3(BJ), rev-vdW-DF2, RPBE and ωB97M-V are such single points on r²SCAN+rVV10's structures, and not those methods' own minima or saddles. RPBE has no dispersion term, so can put a state that dispersion binds, as it does a large adsorbed molecule, far too high.", "search": "Paths were searched with the potential PET-MAD (PET-MAD-S 1.6, learned from r²SCAN without spin), with D3(BJ) added. From 16 choices of reacting atoms it relaxed 362 poses with the bonds half made, tried to climb from 54 of them to saddles, and drove the bonds from 30 other starts, and found 22 paths, repeats included. The choices were of these sorts: Al goes to a terminal F that isn't bonded to that Al atom; Al goes to a bridging F of the same Al atom; Al goes to a bridging F that isn't bonded to that Al atom. 7 of the lowest paths were then tried in the DFT run that was kept. A path, or another reaction altogether, may exist. Where a path's products lie above its saddle, it was ranked mostly by their energy in the potential.", "zero_point_terms": "They are harmonic, from the vibrations of 17 atoms at and around the reacting bonds, with all the others held.", "warnings": "The optimiser's points go through the program's interface for dynamics, which can warn of a trajectory's energy whenever the search jumps to an unrelated structure. A real change of electronic state at a given structure shows against its single point, and is then listed as a doubt."}, "known_errors": ["This sort missed our check against the temperatures at which chlorosilanes begin to exchange Cl for F on fluoride powders, which tests only an order. Over 14 cases, the path's highest point over the free reagent in r²SCAN+rVV10 put 16 of 22 like pairs (73%) in the measured order, where the mark was 75% and chance gives 50%. No other reagent or sort of surface was tested. Si(CH₃)₄, which doesn't react, lay above SiCl₄ on 5 of the 5 fluorides that have both values, where the mark was 5 of 6. No single step's measured barrier was found.", "A search with twice the effort and another seed led DFT to a highest saddle or a product over 0.1 eV lower in 8 of 28 repeated cases (by up to 1.19 eV), and to another sort of outcome in 3. On bare oxides alone, it found a lower one in 4 of 7. A finer k-mesh changed 14 cases' energies by 0.003 eV on average (0.4% of their mean size), and by at most 0.01.", "Molecules and crystals passed our check of the changes between like cases, against measured or tabulated enthalpies, which include the vibrations that these energies lack. r²SCAN+rVV10's mean errors, with their shares of the enthalpies' mean size, were 0.17 eV (5%) for 19 sublimations of halides, 0.10 eV (9%) for 13 gaseous dimers and adducts, 0.31 eV (33%) for 9 gas reactions that each exchange two to four F for Cl (half of it from InF₃ alone) and 0.33 eV (35%) for 4 reactions that form gaseous acetylacetonates. In the first two groups its values mostly lie above the enthalpies. On r²SCAN+rVV10's structures the four shares were 4, 8, 50 and 52% in HSE06-D3(BJ); 11, 10, 39 and 46% in rev-vdW-DF2; 43, 42, 41 and 53% in RPBE; 4, 5, 35 and 24% in ωB97M-V.", "Energies are electronic ones, extrapolated to no smearing, with no zero-point, thermal or entropy terms and no spin–orbit coupling. They hold for this slab and coverage, and the slab's size wasn't varied for this case.", "No deeper bound state was searched for in this case."], "reacting_bonds": {"where_the_product's_search_began": "Al goes to a bridging F of the same Al atom", "bonds_to_form": ["Cl156–Al144", "Al155–F137"], "bonds_to_break": ["Al155–Cl156"], "bonds_free_to_break_or_stay": ["F137–Al144"]}, "outcome": "No path for this step was found, so the barrier is unknown. The search ended thus: “The search hadn't ended after 540 DFT calculations.” The product is the lowest that a separate search with the potential found, relaxed by DFT.", "values": [{"quantity": "barrier", "definition": "No path was found.", "eV": null}, {"quantity": "adsorption energy", "definition": "The energy of the adsorbed complex less that of the reactants apart. It's negative where the gas binds. That state is a chemically bound adduct, with Al155–F151 formed. Only places near the reacting sites were searched.", "eV": {"r²SCAN+rVV10": -1.76, "HSE06-D3(BJ)": -1.78, "rev-vdW-DF2": -1.53, "RPBE": -0.72, "ωB97M-V": -1.75}, "agreement": "The slab's 4 methods with dispersion agree on the sign, and span 0.25 eV, or 14% of r²SCAN+rVV10's value. RPBE, without dispersion, has the same sign as r²SCAN+rVV10.", "zero_point_term_to_add_eV": {"r²SCAN+rVV10": 0.05}}, {"quantity": "reaction energy", "definition": "The energy of the products apart less that of the reactants apart. It's negative where the step releases energy.", "eV": {"r²SCAN+rVV10": 1.07, "HSE06-D3(BJ)": 0.9, "rev-vdW-DF2": 1.0, "RPBE": 1.23, "ωB97M-V": 1.02}, "agreement": "The slab's 4 methods with dispersion agree on the sign, and span 0.17 eV, or 16% of r²SCAN+rVV10's value. RPBE, without dispersion, has the same sign as r²SCAN+rVV10.", "zero_point_term_to_add_eV": {"r²SCAN+rVV10": 0.0}}], "notes": ["DFT also converged a saddle of a proposed path, at -0.07 eV from the reactants apart, which isn't on the path that is given."], "states": {"about": "All of these are r²SCAN+rVV10's, unless a key names another method. An atom's number is its place in the cell, and a bonded neighbour is any atom within about 1.3 times the sum of the covalent radii, which at a saddle can be a mere contact. Energies count from the surface before the step, with any arriving gas far away. A slab's gap and edges are those of the whole thin slab at its k-points, surface states and underside included, so they aren't the material's own. Where a molecule has no bound empty level, its LUMO is a state of its box. The dipole is the whole cell's, and is positive where its positive end is on top.", "in_order": [{"state": "the surface before the step", "is": "a minimum", "lengths_Å": {"F137–Al144": 1.88}, "bonded_neighbours_Å": {"F137": "Al144 1.88, Al118 1.89, Al111 2.08", "Al144": "O130 1.75, O125 1.76, F137 1.88, Cl154 2.06"}, "bader_charges_e": {"F137": -0.94, "Al144": 2.56}, "gap_eV": {"r²SCAN+rVV10": 5.87, "HSE06-D3(BJ)": 6.73}, "band_edges_from_the_vacuum_eV": {"r²SCAN+rVV10": {"highest_filled": -9.48, "lowest_empty": -3.61}, "HSE06-D3(BJ)": {"highest_filled": -10.16, "lowest_empty": -3.43}}, "dipole_e_Å": 0.08}, {"state": "the arriving gas", "is": "a molecule of AlC₂H₆Cl", "lengths_Å": {"Al155–Cl156": 2.11}, "bonded_neighbours_Å": {"Al155": "C161 1.94, C157 1.94, Cl156 2.11", "Cl156": "Al155 2.11"}, "bader_charges_e": {"Al155": 2.36, "Cl156": -0.85}, "homo_lumo_gap_eV": {"r²SCAN+rVV10": 5.82, "HSE06-D3(BJ)": 6.49}}, {"state": "the adsorbed complex", "is": "a minimum off the path, the lowest that was found with the gas whole, which may lie at another site", "energy_eV": -1.76, "lengths_Å": {"Al155–Cl156": 2.45, "Al155–F151": 1.82, "Cl156–Al146": 2.21}, "bonded_neighbours_Å": {"Al146": "O126 1.76, O131 1.76, F151 1.80, F138 2.18, Cl156 2.21", "F151": "Al146 1.80, Al155 1.82", "Al155": "F151 1.82, C161 1.92, C157 1.93, Cl156 2.45", "Cl156": "Al146 2.21, Al155 2.45"}, "bader_charges_e": {"Al146": 2.58, "F151": -0.92, "Al155": 2.41, "Cl156": -0.83, "sum over the atoms from the gas": 0.1}, "gap_eV": {"r²SCAN+rVV10": 4.52, "HSE06-D3(BJ)": 5.35}, "dipole_e_Å": 0.78, "other_bonds_since_the_reactants": "Al146–Cl156 and F151–Al155 formed"}, {"state": "the surface after the step", "is": "a minimum", "lengths_Å": {"Cl156–Al144": 2.23}, "bonded_neighbours_Å": {"Al144": "O130 1.76, O125 1.76, Cl154 2.06, Cl156 2.23", "Cl156": "Al144 2.23, Al118 2.40, Al111 2.76"}, "bader_charges_e": {"Al144": 2.54, "Cl156": -0.85}, "gap_eV": {"r²SCAN+rVV10": 5.68, "HSE06-D3(BJ)": 6.53}, "band_edges_from_the_vacuum_eV": {"r²SCAN+rVV10": {"highest_filled": -9.28, "lowest_empty": -3.6}, "HSE06-D3(BJ)": {"highest_filled": -9.96, "lowest_empty": -3.43}}, "dipole_e_Å": 0.07, "other_bonds_since_the_reactants": "Al111–Cl156 and Al118–Cl156 formed"}, {"state": "the leaving gas", "is": "a molecule of AlC₂H₆F", "lengths_Å": {"Al155–F137": 1.66}, "bonded_neighbours_Å": {"F137": "Al155 1.66", "Al155": "F137 1.66, C161 1.94, C157 1.94"}, "bader_charges_e": {"F137": -0.89, "Al155": 2.41}, "homo_lumo_gap_eV": {"r²SCAN+rVV10": 6.15, "HSE06-D3(BJ)": 6.69}}]}, "structures": {"about": "Positions in Å of the reacting groups and the atoms that hold them, with the vacuum along +z. The minima and saddles are r²SCAN+rVV10's. The slab is periodic in its plane, so two bonded atoms may be printed a cell apart.", "the surface before the step": "Al111 6.32 3.68 13.58; Al118 3.48 3.12 13.89; O125 6.85 0.42 14.73; O130 4.07 -0.03 14.76; F137 5.05 2.57 14.79; Al144 5.36 0.87 15.54; Cl154 5.34 1.17 17.57", "the surface after the step": "Al111 6.35 3.72 13.56; Al118 3.44 3.12 13.94; O125 6.86 0.38 14.73; O130 4.05 -0.10 14.78; Al144 5.41 0.47 15.74; Cl154 5.58 -0.23 17.67; Cl156 4.98 2.66 15.71"}, "run_times": ["search for low forms with the learned potential PET-MAD and D3(BJ), 2 runs (154 atoms): 1,279 to 2,393 s each on 16 vCPUs (AMD EPYC).", "r²SCAN+rVV10 relaxation, with the learned potential PET-MAD choosing the steps, 14 runs (154 to 164 atoms): 72 to 550 s each on 16 vCPUs (AMD EPYC, AMD EPYC 9755, Intel Xeon).", "r²SCAN+rVV10 single point, with a search for lower electronic states, 13 runs (154 to 164 atoms): 56 to 174 s each on 16 vCPUs (AMD EPYC, AMD EPYC 9755, Intel Xeon, Intel Xeon 6975P-C).", "search for a molecule's low forms with the learned potential OrbMol-v2, 2 runs (10 atoms): 18 to 21 s each on 8 vCPUs (AMD EPYC).", "search for the step's paths with the learned potential PET-MAD and D3(BJ), 2 runs (164 atoms): 8,170 to 10,573 s each on 16 vCPUs (Intel Xeon).", "r²SCAN+rVV10 relaxation of a molecule in the DFT code, with the learned potential PET-MAD choosing the steps, 3 runs (10 atoms): 19 to 99 s each on 8 vCPUs (AMD EPYC, Intel Xeon).", "r²SCAN+rVV10 single point of a molecule in the DFT code, with a search for lower electronic states, 5 runs (10 atoms): 26 to 54 s each on 8 vCPUs (AMD EPYC).", "r²SCAN+rVV10 search for saddles and their ends in the DFT code, with the learned potential PET-MAD choosing the steps, 2 runs (164 atoms): 15,012 to 15,062 s each on 16 vCPUs (AMD EPYC 9755, Intel Xeon).", "search for the lowest product with the learned potential PET-MAD and D3(BJ) (164 atoms): 636 s on 16 vCPUs (AMD EPYC).", "rev-vdW-DF2 single point of a molecule in the DFT code, with a search for lower electronic states, 4 runs (10 atoms): 18 to 37 s each on 8 vCPUs (AMD EPYC).", "RPBE single point of a molecule in the DFT code, with a search for lower electronic states, 4 runs (10 atoms): 11 to 41 s each on 8 vCPUs (AMD EPYC, Intel Xeon).", "HSE06-D3(BJ) single point of a molecule in the DFT code, with a search for lower electronic states, 4 runs (10 atoms): 29 to 88 s each on 8 vCPUs (AMD EPYC, Intel Xeon).", "ωB97M-V single point of a molecule in the DFT code, with a search for lower electronic states, 2 runs (10 atoms): 50 to 193 s each on 8 vCPUs (AMD EPYC, Intel Xeon).", "rev-vdW-DF2 single point, with a search for lower electronic states, 7 runs (154 to 164 atoms): 49 to 105 s each on 16 vCPUs (AMD EPYC, AMD EPYC 9755, Intel Xeon, Intel Xeon Platinum 8488C).", "RPBE single point, with a search for lower electronic states, 7 runs (154 to 164 atoms): 32 to 72 s each on 16 vCPUs (AMD EPYC, AMD EPYC 9755, Intel Xeon, Intel Xeon 6975P-C).", "HSE06-D3(BJ) single point, with a search for lower electronic states, 4 runs (154 to 164 atoms): 14 to 19 s each on one H100.", "ωB97M-V single point, with a search for lower electronic states, 4 runs (154 to 164 atoms): 30 to 39 s each on one H100.", "r²SCAN+rVV10 force constants by finite differences in the DFT code, 4 runs (154 to 164 atoms): 530 to 1,851 s each on 16 vCPUs (Intel Xeon, Intel Xeon 6975P-C).", "r²SCAN+rVV10 force constants by finite differences in the DFT code, 2 runs (10 atoms): 241 to 697 s each on 8 vCPUs (AMD EPYC, Intel Xeon).", "HSE06-D3(BJ) single point, with a search for lower electronic states, 3 runs (154 atoms): 13 to 18 s each on one H200.", "ωB97M-V single point, with a search for lower electronic states, 3 runs (154 atoms): 26 to 33 s each on one H200.", "r²SCAN+rVV10 relaxation of a molecule in the DFT code, with the learned potential OrbMol-v2 choosing the steps, 2 runs (10 atoms): 19 to 28 s each on 16 vCPUs (AMD EPYC).", "a run of the DFT code that needed more memory, 2 runs (10 atoms): 33 to 49 s each on 8 vCPUs (AMD EPYC).", "ωB97M-V single point of a molecule in the DFT code, with a search for lower electronic states, 2 runs (10 atoms): 17 to 19 s each on one H200."]}